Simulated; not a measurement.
{"formula": "CsMgMoCl6", "space_group": "P312", "property": "magnetocrystalline anisotropy and orbital moments", "method": {"name": "r²SCAN with spin–orbit coupling, in the projected form, by second variation", "program": "dft", "known_error": "On insulators with first-row d³ or high-spin d⁵ ions in our tests, it missed the measured anisotropy by up to 0.35 meV per magnetic atom. On eight of those in the DFT code, second variation missed by up to 0.13 meV, which was half of that crystal's measured value, and gave the wrong sign for one with a tiny anisotropy. r²SCAN has no unique form for spins that can tilt. On 60 random magnets with small cells, in the DFT code but with older PAW data and coarser k-meshes, the spin–orbit part in its multicollinear form, which we trust less, differed from the projected form's by a median of 21%, and had the other sign for 6. In the projected form, second variation came within 10% of self-consistent runs for 56 of the 58 of those that had both."}, "notes": ["These values belong to the calculated collinear order, which may well not be the real one, and another order would have others.", "With 4d and 5d ions we have set three insulators against measurements, whose sizes are uncertain by a factor of two or three. For SrRu₂O₆ and NaOsO₃ r²SCAN gave the measured easy axis, but a smaller size, by up to about five times, or fifteen with canting left out. For (NH₄)₂ReF₆, with rubidium standing in for its ammonium, it gave about twice the size that a powder's susceptibility suggests, and the other sign.", "The anisotropy is for 0 K, and includes the dipolar energy. We haven't tested the orbital moments against measurements.", "The remaining notes are on the crystal's structure and ground state.", "r²SCAN+U+rVV10 can choose the wrong magnetic order, or give one to a crystal that really has none."], "caution": "Some of these results are doubtful; see the notes after them.", "values": {"anisotropy_constant_MJ_per_m3": -0.0073, "anisotropy_energy_meV_per_magnetic_atom": -0.013, "easy_plane_at_right_angles_to": "c", "direction_is_clear_of_the_known_error": false, "spin_magnetisation_T": 0.13, "orbital_moments_μB": {"spins along c": {"Mo": -0.052, "Cl": 0.002}, "spins along [1 −1 0]": {"Mo": -0.054, "Cl": 0.002}}}, "structure": {"cell": {"a": 6.4, "c": 7.844}, "sites": [["Cs", "1a", 0, 0, 0], ["Mg", "1d", "1/3", "2/3", 0.5], ["Mo", "1f", "2/3", "1/3", 0.5], ["Cl", "6l", 0.364, 0.0028, 0.68]], "relaxed_in": "r²SCAN+U+rVV10 (U = 2.7 eV on Mo)", "starting_structure": "a calculated one from the Alexandria database"}, "ground_state": {"method": "r²SCAN+U+rVV10", "program": "dft", "energy_above_hull_meV_per_atom": 29, "magnetic_order": "ferromagnetic", "kind_of_order_is_decided_in_this_method": false}, "notes_on_the_results": {"notes": ["Spin–orbit coupling is added to the collinear state by second variation. In r²SCAN the spin moments within atomic spheres are Mo 2.09 μB. This calculation leaves out the U, so its moments and gap differ from the ground state's. Without spin–orbit coupling, and on a rough k-mesh, the gap is about 2.6 eV.", "The spins come out lying in the plane at right angles to c. Along c they cost 0.0127 meV per magnetic atom more, so K = −0.0073 MJ/m³, to within about 0.0002 from the k-points and their smearing. K is less than semilocal functionals usually miss by in an insulator, so which direction is easier isn't settled.", "In meV per magnetic atom, the energy along [1 −1 0] less that along c is made of −0.0086 from spin–orbit coupling in second variation and −0.0042 from the dipolar fields between the atoms (without a sample's shape). Half the change in each element's spin–orbit energy is Cs −0.0071, Mg +0.0002, Mo −0.0127, Cl +0.0120. That splits what two elements cause together equally between them, and would add up to the first part if second order were exact.", "Orbital moments are means over a site's atoms, projected on orthogonalised (Löwdin) atomic orbitals, in second variation, and positive where parallel to the atom's spin.", "The anisotropy field 2|K|/M would be 0.147 T, but no field, magnetic hardness or energy product is given as a value, since K's sign isn't settled.", "The dipolar part is summed over the spin density of the run without spin–orbit coupling. It leaves out each atom's field on itself, taking an atom to be all the points that lie nearest to it. With touching spheres as the atoms, it would be −0.0038 meV per magnetic atom, in place of −0.0042.", "In its projected form, r²SCAN sees the spin density only along the direction that is being tested, so a tilt of the spins away from that direction has no exchange field.", "The finest k-mesh has 384 points, with a smearing of 0.05 eV. The directions are compared by their free energies at that smearing. The PAW data and the cutoff, of 495 eV, are the defaults of the DFT code.", "The remaining notes are on the crystal's structure and ground state.", "The magnetic order is undecided, since the lowest states are too close to rank with confidence.", "The gap depends on the order: in r²SCAN+U+rVV10 and on the same k-points, another state, with opposed spins and no net moment, has a gap that is 0.10 eV wider.", "The gap in r²SCAN+U+rVV10 may be too narrow, but a U on Mo or W can also open a gap in a crystal that is really a metal."]}, "run_times": {"this_property": ["r²SCAN single point (9 atoms, 48 k-points, spin-polarised): 24 s on 4 vCPUs (Intel Xeon).", "NumPy and SciPy, dipolar sum over the spin density: 16 s on 4 vCPUs (Intel Xeon).", "r²SCAN single point with force-theorem magnetic anisotropy, continued from the converged state (9 atoms, 48 k-points, 384-point k-mesh for the non-self-consistent bands, spin-polarised): 2.8 min on 4 vCPUs (Intel Xeon).", "Together these used 14 vCPU-minutes."]}}